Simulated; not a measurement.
{"formula": "InVMo2O8", "space_group": "P-3m1", "property": "phonon spectrum", "method": {"name": "harmonic phonons by finite displacements in r²SCAN+U", "program": "Our DFT code for the forces and phonopy 4.13 for the dynamical matrices, with our own scripts for the force constants, their interpolation and the sums", "known_error": "In our tests of r²SCAN, 11 of 136 crystals with a measured structure had an imaginary mode, and in 7 crystals whose lowest mode was at 20i to 73i cm⁻¹, VASP's lay within 9 cm⁻¹ of it. Those tests had phonopy's usual interpolation, and not this one, which hasn't been tested against measurement. It's least sure for the softest sound waves, which it can make too stiff or too soft, above all in layers, chains or molecules."}, "notes": ["The force constants are from frozen waves at 6 distinct wavevectors, on a superlattice that is at least 11 Å across.", "Its magnetic state has less symmetry than its space group, as has any distortion that comes with it, which can split modes, and where it makes two kinds of one named point, the softer is listed.", "The LO–TO splitting is from Born charges and ε∞ found by perturbation theory in our DFT code with PBEsol+U, on the crystal as relaxed in PBEsol+U, with a U of 4.38 eV on Mo and 2.4 eV on V, so the longitudinal modes and the highest frequency are less sure than the rest.", "The zone's boundary is listed only where a wave doubles the cell.", "A negative frequency is an imaginary one.", "The remaining notes are on the crystal's structure and ground state.", "In our tests on oxides, the gap in r²SCAN with a U missed measured ones by 0.5 eV on average, and was about as often too wide as too narrow.", "r²SCAN+U can choose the wrong magnetic order, or give one to a crystal that really has none."], "caution": "Some of these results are doubtful; see the notes after them.", "values": {"has_imaginary_modes": true, "most_imaginary_frequency_cm-1": -50, "most_imaginary_at": "M", "highest_frequency_cm-1": 968, "optical_frequencies_at_gamma_cm-1": [30, 31, 38, 38, 43, 44, 115, 134, 138, 145, 156, 176, 260, 263, 270, 273, 315, 322, 325, 335, 337, 348, 348, 359, 360, 624, 699, 789, 793, 866, 933, 955, 957], "frequencies_at_zone_boundary_cm-1": {"M": [-50, 20, 22, 37, 45, 73, 103, 105, 109, 141, 148, 160, 190, 191, 213, 257, 259, 267, 273, 278, 307, 311, 319, 343, 354, 371, 372, 388, 679, 790, 812, 829, 880, 948, 951, 967], "A": [-34, -19, 33, 37, 38, 38, 39, 52, 77, 98, 121, 154, 160, 165, 176, 255, 268, 269, 270, 299, 325, 329, 333, 335, 340, 367, 367, 400, 623, 698, 790, 795, 928, 936, 952, 960], "L": [-20, 29, 32, 45, 62, 68, 92, 102, 112, 133, 144, 160, 178, 179, 218, 256, 263, 266, 275, 279, 312, 313, 322, 334, 358, 366, 370, 376, 618, 795, 820, 841, 872, 949, 951, 954]}, "dispersion_cm-1": {"(ζ, 0, 0)": {"ζ = 0": [0, 0, 0, 31, 38, 38, 43, 44, 44, 115, 135, 138, 145, 156, 176, 262, 270, 273, 277, 315, 325, 335, 337, 339, 347, 348, 360, 374, 624, 699, 792, 866, 914, 933, 955, 957], "ζ = 1/4*": [-20, 22, 32, 34, 40, 52, 81, 94, 102, 107, 133, 150, 159, 163, 195, 264, 264, 279, 288, 296, 309, 324, 325, 338, 350, 352, 368, 384, 629, 737, 791, 863, 893, 945, 955, 958], "ζ = 1/2": [-50, 11, 23, 37, 45, 73, 79, 109, 112, 145, 148, 159, 189, 191, 214, 256, 257, 265, 274, 282, 306, 308, 313, 344, 352, 371, 372, 383, 617, 794, 810, 836, 880, 949, 951, 964]}, "(ζ, ζ, 0)": {"ζ = 0": [0, 0, 0, 31, 38, 38, 43, 44, 45, 115, 135, 139, 145, 156, 176, 261, 270, 273, 277, 315, 323, 335, 337, 340, 347, 348, 360, 375, 624, 699, 790, 866, 916, 933, 955, 957], "ζ = 1/3*": [-61, 31, 32, 43, 93, 104, 105, 106, 110, 135, 136, 160, 185, 196, 198, 254, 265, 266, 267, 302, 302, 310, 325, 328, 355, 370, 371, 376, 713, 740, 802, 857, 861, 949, 949, 968], "ζ = 1/2": [-50, 11, 23, 37, 45, 73, 79, 109, 112, 145, 148, 159, 189, 191, 214, 256, 257, 265, 274, 282, 306, 308, 313, 344, 352, 371, 372, 383, 617, 794, 810, 836, 880, 949, 951, 964]}, "(0, 0, ζ)": {"ζ = 0": [0, 0, 0, 30, 31, 38, 43, 44, 85, 115, 134, 138, 145, 156, 176, 260, 263, 271, 273, 315, 322, 325, 335, 337, 347, 359, 360, 389, 624, 699, 789, 793, 922, 933, 957, 957], "ζ = 1/4*": [-19, 13, 22, 22, 35, 39, 44, 45, 83, 104, 126, 153, 154, 156, 176, 260, 263, 270, 271, 306, 324, 327, 334, 336, 343, 363, 364, 395, 623, 698, 789, 794, 925, 934, 954, 959], "ζ = 1/2": [-34, -19, 33, 37, 38, 38, 39, 52, 77, 98, 121, 154, 160, 165, 176, 255, 268, 269, 270, 299, 325, 329, 333, 335, 340, 367, 367, 400, 623, 698, 790, 795, 928, 936, 952, 960]}}, "density_of_states": {"bin_width_cm-1": 50, "percent_of_modes": [10, 10, 11, 8, 2, 13, 13, 10, 0, 0, 0, 0, 1, 1, 2, 3, 2, 4, 3, 5], "percent_imaginary": 1.9}, "mean_frequency_cm-1": null, "zero_point_energy_meV_per_atom": null, "vibrational_entropy_J_per_K_mol_atoms": null, "isochoric_heat_capacity_J_per_K_mol_atoms": null}, "structure": {"cell": {"a": 5.702, "c": 7.234}, "sites": [["In", "1a", 0, 0, 0], ["V", "1b", 0, 0, 0.5], ["Mo", "2d", "1/3", "2/3", 0.2598], ["O", "2d", "1/3", "2/3", 0.0218], ["O", "6i", 0.162, 0.838, 0.3374]], "relaxed_in": "r²SCAN+U (U = 1 eV on V and 2.7 eV on Mo)", "starting_structure": "a calculated one from the Open Quantum Materials Database"}, "ground_state": {"method": "r²SCAN+U", "program": "our DFT code", "energy_above_hull_meV_per_atom": 193, "magnetic_order": "antiferromagnetic"}, "notes_on_the_results": {"notes": ["For the interpolation, each force constant, apart from the dipoles' part, which is summed by Ewald's method, is shared among its pair's periodic images, with weights that fall as the seventh power of their distance, and the shares are then adjusted to meet Born and Huang's conditions of rotational invariance and zero stress. That leaves the modes at the superlattice's own wavevectors as they were calculated.", "There are imaginary modes at 5 of the 6 wavevectors that were calculated. The lowest calculated mode is 50i cm⁻¹ at M. It has 54% of its kinetic energy on O and 35% on In. O moves furthest. So the crystal would distort at 0 K, unless zero-point motion prevents it. Heat can make such a structure stable, which harmonic phonons can't show.", "The optical frequencies at Γ are without the shift of the longitudinal modes, which takes none above the highest.", "The sums over the modes don't count as values, since they need every mode to be real. With every imaginary mode, which is 1.9% of all, taken as a real one of the same size, the sums over the zone give a mean frequency of 345 cm⁻¹, a zero-point energy of 64.1 meV per atom, and at 298 K an entropy of 27.1 and a heat capacity of 19.2 J/(K·mol of atoms). The lowest gap in the spectrum runs from 218 to 254 cm⁻¹.", "The forces are those of its calculated antiferromagnetic order at 0 K.", "The dispersion's lines are in the reciprocal axes of the conventional cell, and run from Γ up to the wave that doubles the primitive cell. A point with * is interpolated, which is least sure for the lowest branches, and can make a real mode imaginary, or an imaginary one real. At ζ = 0 the longitudinal modes have their shift for that direction. A mode with * that lies below the lowest calculated one may be the interpolation's own error. The moments make some equivalent directions unlike. Each line is only one of those, and its indices don't say which.", "The remaining notes are on the crystal's structure and ground state.", "In its magnetic order, a distortion shifts atoms by up to 0.02 Å, which is averaged out in the structure that is given."]}, "run_times": {"this_property": ["Our DFT code, r²SCAN+U single point, 101 runs (spin-polarised): from 44 s (24 atoms, 64 k-points) to 7.3 min (48 atoms, 32 k-points) on 16 vCPUs, summing to 3.2 h.", "Our DFT code, PBEsol+U single point, 4 runs (24 atoms, spin-polarised): from 9 s (16 k-points, light settings) to 18 s (24 k-points) on 4 vCPUs (AMD EPYC), summing to 53 s.", "Our DFT code, PBEsol+U search for the lowest filling of the orbitals, 2 runs (24 atoms, 9 k-points, spin-polarised, light settings): 8 s to 1.7 min each on 4 vCPUs (AMD EPYC).", "Our DFT code, PBEsol+U relaxation, 2 runs (24 atoms, spin-polarised): 13 s (108 k-points, 2 steps) and 22 s (24 k-points, 10 steps) on 16 vCPUs (AMD EPYC).", "Our DFT code, PBEsol+U single point with band energies, 3 runs (24 atoms, 108 k-points, spin-polarised): from 23 s (bands at 76 k-points) to 25 s (bands at 15 k-points) on 16 vCPUs (AMD EPYC), summing to 72 s.", "Our DFT code, PBEsol+U DFPT permittivity and Born charges with their ground state (24 atoms, 72 k-points, further k-points of its own for the field's response, spin-polarised): 1.9 min on 16 vCPUs (AMD EPYC).", "phonopy, phonon spectrum and thermal properties from given force constants (12 atoms): 6 s on 4 vCPUs (AMD EPYC).", "phonopy, phonon spectrum and thermal properties from given force constants (12 atoms): 44 s on 1 vCPU (Intel Xeon).", "phonopy, phonon density of states from given force constants (12 atoms): 17 s on 1 vCPU (Intel Xeon).", "phonopy, phonon dispersion from given force constants (12 atoms): 1 s on 1 vCPU (Intel Xeon).", "Together these used 52 vCPU-hours."]}}